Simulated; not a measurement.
{"material": "amorphous Ta₄₆Ti₃₈Ge₁₆ oxide", "nominal_atomic_percent": {"Ge": 4.95, "O": 69.04, "Ta": 14.24, "Ti": 11.76}, "how_its_cells_were_made": "The learned potential PET-MAD-S 1.6 cooled 6 melts of about 99 atoms (starting temperature 3800 to 4500 K) at 84 to 98 K/ps, with its pressure corrected to DFT's, to 45% of their starting temperature, and then to 300 K in a few ps. VASP, in r²SCAN+rVV10 without spin, then relaxed each glass's atoms and volume at 0 K. Springs kept the hot anions from pairing. So fast a quench leaves more disorder than a real glass has, and the composition may really crystallise or unmix.", "cell": "Number 1 of 6. One cell's values scatter about the glass's.", "atoms_in_the_cell": {"Ge": 5, "O": 69, "Ta": 14, "Ti": 12}, "structure": {"method": "A learned potential's quench, last relaxed in r²SCAN+rVV10 by our DFT code.", "cubic_cell_side_angstrom": 10.936, "positions_angstrom": {"Ge": [[6.75, 2.78, 0.68], [5.02, 0.16, 3.73], [5.29, 2.06, 5.96], [6.48, 10.81, 7.71], [9.39, 4.48, 5.77]], "O": [[10.08, 0.59, 0.63], [4.52, 5.53, 2.56], [2.02, 2.67, 4.74], [0.09, 3.74, 2.01], [6.76, 9.36, 10.83], [2.09, 6.29, 1.38], [10.93, 8.96, 7.62], [0.09, 7.66, 2.31], [8.87, 3.94, 4.2], [8.18, 1.81, 5.58], [5.04, 0.32, 8.61], [9.7, 3.19, 7.0], [5.97, 0.39, 6.1], [6.79, 10.86, 3.51], [3.33, 5.19, 10.56], [4.15, 3.06, 8.93], [1.6, 4.82, 3.63], [9.05, 1.25, 2.99], [4.98, 2.73, 0.43], [10.84, 0.75, 6.22], [2.36, 8.06, 3.6], [6.89, 3.8, 10.16], [1.4, 3.09, 6.93], [8.76, 10.41, 6.18], [5.24, 2.0, 4.19], [10.32, 1.57, 8.97], [9.82, 9.97, 3.91], [10.89, 5.66, 0.42], [1.63, 1.73, 1.17], [2.43, 7.13, 8.84], [4.38, 0.39, 2.1], [7.79, 6.75, 9.55], [7.79, 0.9, 8.25], [10.43, 6.94, 9.42], [3.26, 0.65, 10.45], [9.27, 9.55, 9.9], [9.59, 4.14, 9.42], [1.15, 8.1, 10.85], [2.72, 5.75, 6.68], [3.69, 1.9, 6.63], [7.74, 7.04, 3.17], [2.17, 0.36, 7.59], [6.44, 4.91, 4.3], [0.71, 1.2, 3.55], [5.23, 5.39, 8.19], [1.34, 9.98, 5.3], [8.43, 5.29, 1.11], [4.89, 7.89, 8.95], [3.94, 4.29, 4.95], [1.65, 2.31, 9.42], [3.74, 8.2, 1.15], [1.1, 4.81, 9.04], [9.83, 5.93, 3.27], [4.76, 9.36, 4.08], [6.13, 3.38, 6.64], [3.39, 3.04, 2.43], [7.43, 1.18, 0.5], [6.82, 3.58, 2.23], [5.59, 6.04, 0.03], [0.09, 5.13, 5.81], [1.2, 10.08, 1.9], [0.94, 10.35, 9.8], [8.09, 5.47, 6.43], [5.33, 6.75, 6.17], [9.9, 7.92, 5.14], [8.94, 9.41, 1.78], [3.29, 0.22, 4.67], [6.98, 9.17, 7.97], [3.4, 8.57, 6.53]], "Ta": [[8.26, 10.38, 0.32], [3.45, 1.34, 8.69], [1.52, 2.84, 2.82], [9.39, 7.89, 3.29], [1.88, 0.99, 5.84], [1.91, 4.49, 5.6], [1.59, 6.2, 10.21], [10.49, 9.57, 5.95], [9.14, 5.66, 10.34], [1.95, 8.37, 1.74], [10.53, 0.16, 2.46], [0.2, 3.27, 8.46], [3.95, 7.07, 7.49], [5.11, 4.5, 9.78]], "Ti": [[7.98, 5.05, 2.99], [3.63, 1.59, 1.05], [0.65, 0.99, 10.37], [8.23, 0.43, 4.4], [4.14, 6.38, 1.06], [10.86, 8.76, 9.45], [4.9, 4.04, 3.51], [6.29, 5.19, 6.16], [6.6, 8.14, 9.43], [9.12, 1.3, 7.05], [0.4, 5.57, 2.27], [3.14, 9.16, 4.82]]}}, "density": {"method": "The volume that VASP's r²SCAN+rVV10 gave after the learned potential's quench.", "known_error": "It was 4% from the measured density (root mean square) in 45 oxide glasses and dense films.", "g_per_cm3": 5.81}, "thermal_conductivity": {"method": "Calculated by the harmonic theory of Allen and Feldman, in r²SCAN+rVV10 without spin, by our plane-wave PAW DFT code. That relaxed the cell's atoms again at its volume, to 0.003 eV/Å, and found its force constants by perturbation theory, at 500 eV and Γ. They were interpolated to 4×4×4 wavevectors, with the long-ranged forces of the Born charges. A mode's diffusivity sums its couplings to the others by the heat flux, and we gave that sum's delta function a Gaussian's standard deviation of 1.2 meV, which is four spacings of the lower half of the modes. The modes have Bose–Einstein statistics, and the structure is frozen at every temperature. Anharmonicity, the long free paths of sound waves, any electrons' heat and a film's interfaces are left out.", "known_error": "It usually reads low, and it failed its check on films. For about 55 bulk oxide glasses at room temperature, it gave a median 0.8 of the measured value, and 0.65 to 1.1 for eight in ten. About a quarter of those were measured as diffusivities, which we multiplied by our own heat capacities. For 19 oxide and nitride films the median was 0.8 too, but that range was 0.5 to 1.6, and it predicted the changes between one laboratory's films no better than assuming none. In–Zn and In–Ga–Zn oxides read 0.45 to 0.75, and no oxide of Hf or Zr could be checked. Other temperatures are nearly unchecked, and the cold values can be much lower still, as Si₃N₄'s was at 100 K.", "at_300_k_w_per_m_k": 0.759, "along_x_y_and_z_at_300_k_w_per_m_k": [0.773, 0.722, 0.781], "by_temperature_w_per_m_k": {"100 K": 0.39, "150 K": 0.531, "200 K": 0.631, "250 K": 0.705, "300 K": 0.759, "400 K": 0.829, "500 K": 0.871, "600 K": 0.896}}, "dielectric_response": {"method": "Perturbation theory in r²SCAN+rVV10 by our DFT code, on a shifted 2×2×2 mesh, with the ions' part from the harmonic modes at Γ. One soft mode can dominate that part in a cell.", "known_error": "These weren't themselves checked against measurements. In 356 oxide cells both constants were a median 2% above those of a method in VASP, whose static constant erred by about 25% against measured oxides. That one was 1.6 to 1.8 times too high for five of nine films with much La or Zr, and only 0.4 to 0.6 of the four highest measured constants, those of Nb₂O₅, SrTa₂O₆, LaLuO₃ and a bismuth borate.", "electronic_dielectric_constant": 4.39, "static_dielectric_constant": 18.7, "mean_born_charges_e": {"Ge": 4.07, "O": -2.39, "Ta": 6.17, "Ti": 4.84}}, "run_times": ["r²SCAN+rVV10 relaxation, perturbation theory with a field and Allen–Feldman sums in our DFT code (100 atoms): 531 s on 16 vCPUs (AMD EPYC)."]}